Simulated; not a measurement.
{"series": "Loss of an alkene from NiPr2 in MMe3(NiPr2), in the gas", "what_changes": "the central atom, M", "about": "These values are gathered from the members' own records, and the series may have further members that aren't given here. A pair of members is compared in the methods that have both. The methods disagree on it if two put it in opposite orders, each by more than any stated margin, and it's otherwise too close to tell if one is within that margin. Signs are counted likewise. A percentage is null where the mean size is within the margin. Agreement between methods doesn't show that they're right.", "quantities": [{"quantity": "the reaction's enthalpy at 298 K, in kJ/mol", "methods_and_checks": ["Single points, in Gaussian bases, on PBE0-D3(BJ) structures, with shared vibrational and spin–orbit terms. CCSD(T) is in a triple-zeta basis, with MP2's correction to quadruple zeta. A member may never have been made. The check that follows covers only the members that are marked as within it. On 16 measured enthalpies of reductive elimination (of H2, CH4, SiH4 or a halogen, mostly from groups 13 and 14), ωB97M-V is off by a mean of 11 kJ/mol (3.7%), and passes the marks that were set beforehand."], "members": [{"member": "SiMe3(NiPr2)", "ωB97M-V": 55.0, "PBE0-D3(BJ)": 62.1, "r²SCAN-D4": 52.2, "ωB97M(2)": 55.9, "CCSD(T)": 53.1}, {"member": "GeMe3(NiPr2)", "ωB97M-V": 59.2, "PBE0-D3(BJ)": 66.0, "r²SCAN-D4": 56.5, "ωB97M(2)": 60.2, "CCSD(T)": 57.5}, {"member": "SnMe3(NiPr2)", "ωB97M-V": 62.9, "PBE0-D3(BJ)": 70.4, "r²SCAN-D4": 60.8, "ωB97M(2)": 64.3, "CCSD(T)": 61.2}], "agreement": {"margin": 4.0, "all methods": {"on_each_member's_sign": {"agree": 3, "disagree": 0}, "on_each_pair's_order": {"agree": 1, "disagree": 0, "too_close_to_tell": 2}}, "PBE0-D3(BJ) against ωB97M-V": {"on_each_member's_sign": {"agree": 3, "disagree": 0}, "on_each_pair's_order": {"agree": 1, "disagree": 0, "too_close_to_tell": 2}, "mean_difference": 7.13, "mean_absolute_difference_as_percent_of_the_mean_size": 12.1, "mean_absolute_difference_in_changes_between_members_as_percent_of_their_mean_size": 8.9}, "r²SCAN-D4 against ωB97M-V": {"on_each_member's_sign": {"agree": 3, "disagree": 0}, "on_each_pair's_order": {"agree": 2, "disagree": 0, "too_close_to_tell": 1}, "mean_difference": -2.53, "mean_absolute_difference_as_percent_of_the_mean_size": 4.3, "mean_absolute_difference_in_changes_between_members_as_percent_of_their_mean_size": 8.9}, "ωB97M(2) against ωB97M-V": {"on_each_member's_sign": {"agree": 3, "disagree": 0}, "on_each_pair's_order": {"agree": 2, "disagree": 0, "too_close_to_tell": 1}, "mean_difference": 1.1, "mean_absolute_difference_as_percent_of_the_mean_size": 1.9, "mean_absolute_difference_in_changes_between_members_as_percent_of_their_mean_size": 6.3}, "CCSD(T) against ωB97M-V": {"on_each_member's_sign": {"agree": 3, "disagree": 0}, "on_each_pair's_order": {"agree": 2, "disagree": 0, "too_close_to_tell": 1}, "mean_difference": -1.77, "mean_absolute_difference_as_percent_of_the_mean_size": 3.0, "mean_absolute_difference_in_changes_between_members_as_percent_of_their_mean_size": 2.5}}}, {"quantity": "the saddle point's enthalpy over the separate reactants at 298 K, in kJ/mol", "methods_and_checks": ["Single points, in Gaussian bases, on PBE0-D3(BJ) structures, with shared vibrational and spin–orbit terms. CCSD(T) is in a triple-zeta basis, with MP2's correction to quadruple zeta. A member may never have been made. The check that follows covers only the members that are marked as within it. A check on 9 measured activation energies (of β-hydride elimination from alkyls of B, Al and Ga, and of the decay of SiH4, Si2H6 and GeH4) missed its marks, as only 5 gave a saddle in PBE0. With ωB97M-V added for such saddles, 9 of the same cases give one, and ωB97M-V is off by a mean of 10 kJ/mol (6.3%), and most on Si2H6, whose saddle lies under its products. Its changes between like molecules are 83% off, and too few are clear for a verdict."], "members": [{"member": "SiMe3(NiPr2)", "ωB97M-V": 279.2, "PBE0-D3(BJ)": 273.6, "r²SCAN-D4": 267.6, "ωB97M(2)": 281.1, "CCSD(T)": 281.0}, {"member": "GeMe3(NiPr2)", "ωB97M-V": 261.8, "PBE0-D3(BJ)": 256.3, "r²SCAN-D4": 252.4, "ωB97M(2)": 264.1, "CCSD(T)": 262.9}, {"member": "SnMe3(NiPr2)", "ωB97M-V": 249.8, "PBE0-D3(BJ)": 243.0, "r²SCAN-D4": 239.1, "ωB97M(2)": 252.3, "CCSD(T)": 250.3}], "agreement": {"margin": 4.0, "all methods": {"on_each_member's_sign": {"agree": 3, "disagree": 0}, "on_each_pair's_order": {"agree": 3, "disagree": 0}}, "PBE0-D3(BJ) against ωB97M-V": {"on_each_member's_sign": {"agree": 3, "disagree": 0}, "on_each_pair's_order": {"agree": 3, "disagree": 0}, "mean_difference": -5.97, "mean_absolute_difference_as_percent_of_the_mean_size": 2.3, "mean_absolute_difference_in_changes_between_members_as_percent_of_their_mean_size": 4.4}, "r²SCAN-D4 against ωB97M-V": {"on_each_member's_sign": {"agree": 3, "disagree": 0}, "on_each_pair's_order": {"agree": 3, "disagree": 0}, "mean_difference": -10.6, "mean_absolute_difference_as_percent_of_the_mean_size": 4.0, "mean_absolute_difference_in_changes_between_members_as_percent_of_their_mean_size": 7.5}, "ωB97M(2) against ωB97M-V": {"on_each_member's_sign": {"agree": 3, "disagree": 0}, "on_each_pair's_order": {"agree": 3, "disagree": 0}, "mean_difference": 2.23, "mean_absolute_difference_as_percent_of_the_mean_size": 0.8, "mean_absolute_difference_in_changes_between_members_as_percent_of_their_mean_size": 2.0}, "CCSD(T) against ωB97M-V": {"on_each_member's_sign": {"agree": 3, "disagree": 0}, "on_each_pair's_order": {"agree": 3, "disagree": 0}, "mean_difference": 1.13, "mean_absolute_difference_as_percent_of_the_mean_size": 0.4, "mean_absolute_difference_in_changes_between_members_as_percent_of_their_mean_size": 4.4}}}]}